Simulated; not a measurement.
{"material": "ZnO, as a (0001) film at +1% biaxial strain", "series": ["Wurtzites, in a cell of 48 formula units, as a film at +1% strain: the host changes", "ZnO, in a cell of 48 formula units, as a film: the strain changes"], "method": "Plane-wave PAW DFT in our DFT code, with static nuclei, in a neutral periodic cell of 48 formula units, Zn48O48. Structures were searched with the learned potential PET-MAD, which also proposed the steps, and relaxed on r²SCAN+rVV10's forces at the k-point (¼, ¼, ¼). Values in r²SCAN, PBEsol and LDA are each relaxed again in that functional, on its own lattice, and HSE06's are single points on the r²SCAN+rVV10 structures. Energies, gaps and charges are taken on four k-points that include Γ, after a search for lower electronic states, which also tries spin in the main method, and in the others if the gap is narrow. A gap is between the last filled and the first empty level there, a defect's included. The smooth cutoff is centred at 570 eV, or 510 eV in HSE06. The film is a bulk cell with no surfaces, whose plane is held at this strain from the same composition's stress-free wurtzite phase (positive is tensile). Its height is free. The RPA (with screening to 400 eV) is a single point on r²SCAN's orbitals, with the r²SCAN+rVV10 structures folded back to their small cells (8×8×5 k-points for 4 atoms). Coordinations are Hoppe's effective ones, with their weighted bond lengths. Uniform reversal is a climbing elastic band on which the columns of atoms along c are held in step. The atoms are otherwise free. A barrier is its top over the starting state. That top wasn't tested for a second unstable direction, so a lower way may lie beside it. The polarisation is half the charge that a reversal moves along c, by Berry phases. Those phases, and the images' and the reversed state's energies, are at (¼, ¼, ¼). The steepest slope is the field along c at which the band's own path would run downhill throughout. Nothing is relaxed in a field, so it only estimates the intrinsic coercive field. Real films switch by nuclei and moving walls, at lower fields. The free path holds no atoms, and its barrier depends on the cell's size. It was searched with PET-MAD, on which its way between the saddles rests. The other methods have only the saddle that is highest in the main one.", "known_errors": ["The checks against measurements give mean differences, for r²SCAN+rVV10 unless another method is named. Our marks were set beforehand. A value's is in brackets, and changes between compositions or stresses have to be within 50% of their size, with 80% going the right way.", "The polarisation, against the remanent one of AlScN, AlBN, AlYN, AlGdN, GaScN and ZnMgO films: 7% off on 15 values (mark 10%); the changes are 37% off; 6 of 6 go the right way. This met our marks.", "The steepest slope of a uniform reversal's energy against its polarisation, in stress-free cells, against alloy films' coercive fields: 4.0 times as large on 9 values (mark 50%). This missed our marks. In clamped AlScN it's 6 times. Films switch by nuclei and moving walls.", "That slope's relative changes, against those of coercive fields: the changes are 39% off; 12 of 14 go the right way. This met our marks.", "Barriers have no measured values. Other dopants weren't checked, nor the effects of vacancies.", "VASP's r²SCAN+rVV10 differs by 1% on 6 barriers (of 228 meV per formula unit on average).", "In undoped crystals, on 24 barriers (of 409 meV per formula unit on average), the differences from the RPA are 3% for r²SCAN+rVV10, 4% for r²SCAN, 8% for PBEsol, 4% for LDA and 2% for HSE06.", "The free path is searched twice, the second time harder, and the lower sound one is kept. ", "Our DFT code warns that the Berry phases' mesh is coarse, but 2×2×4 k-points changed 7 polarisations by 0.2% at most.", "Another quasi-random arrangement of the dopants changed 12 uniform barriers by 4% on average, and 19 meV per formula unit at most."], "starting_state": {"r²SCAN+rVV10": {"a_A": 3.258, "c_A": 5.141, "c_over_a": 1.578, "mean_u": 0.3851, "least_and_most_buckling_of_a_column_A": [0.59, 0.59], "volume_per_cation_site_A3": 23.63, "by_element": {"Zn": {"coordination": 4.0, "bond_A": 1.974, "bader_charge_e": 1.29}, "O": {"coordination": 4.0, "bond_A": 1.974, "bader_charge_e": -1.29}}, "mean_stress_in_the_plane_GPa": 2.2}, "gap_eV": {"r²SCAN+rVV10": 1.22, "HSE06": 2.57}}, "uniform_reversal": {"by the layered hexagonal structure": {"motion": "Each buckled layer flattens, and buckles the other way.", "barrier_meV_per_formula_unit": {"r²SCAN+rVV10": 197.8, "r²SCAN": 199.0, "PBEsol": 198.6, "LDA": 214.3, "HSE06": 235.6, "RPA@r²SCAN": 222.1}, "polarisation_uC_per_cm2": {"r²SCAN+rVV10": 81.1, "r²SCAN": 80.5, "PBEsol": 81.5, "LDA": 83.7}, "steepest_slope_as_a_field_there_and_back_MV_per_cm": {"r²SCAN+rVV10": [23.5, 23.5], "r²SCAN": [23.5, 23.5], "PBEsol": [23.4, 23.4], "LDA": [25.5, 25.4]}, "reversed_state's_energy_meV_per_formula_unit": {"r²SCAN+rVV10": 0.0, "r²SCAN": 0.0, "PBEsol": 0.0, "LDA": 0.0}, "r²SCAN+rVV10": {"anions'_mean_travel_against_the_cations_A": 1.182, "effective_charge_of_an_anion_over_that_travel_e": -2.02, "images": {"charge_switched_uC_per_cm2": [0.0, 6.9, 17.2, 31.4, 47.2, 63.7, 80.8, 98.8, 115.2, 130.9, 145.0, 155.2, 162.1], "energy_meV_per_formula_unit": [0.0, 11.2, 42.4, 90.2, 142.1, 182.3, 198.1, 181.6, 141.1, 89.5, 42.1, 11.3, 0.0], "largest_force_left_eV_per_A": 0.04}}, "top": {"r²SCAN+rVV10": {"a_A": 3.258, "c_A": 4.751, "c_over_a": 1.458, "mean_u": 0.4997, "least_and_most_buckling_of_a_column_A": [0.0, 0.0], "volume_per_cation_site_A3": 21.83, "by_element": {"Zn": {"coordination": 3.3, "bond_A": 1.899, "bader_charge_e": 1.31}, "O": {"coordination": 3.3, "bond_A": 1.899, "bader_charge_e": -1.31}}, "mean_stress_in_the_plane_GPa": -16.3}, "gap_eV": {"r²SCAN+rVV10": 1.44, "HSE06": 2.86}}}}, "lowest_free_path_found": {"search": "PET-MAD relaxed 10 paths, towards 1 reversed state. The one that was kept, by its r²SCAN+rVV10 top, began as the route by the layered hexagonal structure, taken by single columns. It has 18 high summits in PET-MAD, of which r²SCAN+rVV10 refined 1.", "barrier_meV_per_formula_unit": {"r²SCAN+rVV10": 63.8, "r²SCAN": 58.9, "PBEsol": 56.9, "LDA": 64.1, "HSE06": 56.9}, "r²SCAN+rVV10": {"barrier_eV_per_cell": 3.06, "barrier_over_the_lowest_uniform_one": 0.32, "columns_at_the_top": {"under a fifth of the way": 17, "on their way": 1, "over four fifths of the way": 6}}, "top": {"r²SCAN+rVV10": {"a_A": 3.258, "c_A": 5.199, "c_over_a": 1.596, "mean_u": 0.4427, "least_and_most_buckling_of_a_column_A": [-0.57, 0.63], "volume_per_cation_site_A3": 23.89, "by_element": {"Zn": {"coordination": 3.9, "bond_A": 1.964, "bader_charge_e": 1.29}, "O": {"coordination": 3.9, "bond_A": 1.964, "bader_charge_e": -1.29}}, "mean_stress_in_the_plane_GPa": 0.2}, "gap_eV": {"r²SCAN+rVV10": 1.23, "HSE06": 2.59}}}, "changes": {"from": "ZnO, as a (0001) film at 0% biaxial strain", "the barrier to uniform reversal by the layered hexagonal structure, in meV per formula unit": {"r²SCAN+rVV10": -53.7, "r²SCAN": -50.1, "PBEsol": -48.4, "LDA": -54.5, "HSE06": -50.7, "RPA@r²SCAN": -56.0, "methods_agree_on_the_sign": "yes"}, "the barrier on the lowest free path found, in meV per formula unit": {"r²SCAN+rVV10": -5.7, "r²SCAN": -4.8, "PBEsol": -4.5, "LDA": -5.3, "HSE06": -3.5, "methods_agree_on_the_sign": "yes"}, "the polarisation that reverses by the layered hexagonal structure, in μC/cm²": {"r²SCAN+rVV10": -4.4, "r²SCAN": -4.4, "PBEsol": -4.1, "LDA": -4.4, "methods_agree_on_the_sign": "yes"}}, "r²SCAN+rVV10_structure_at_the_top_by_the_layered_hexagonal_structure": {"cell_A": [[9.773, 0.0, 0.0], [0.0, 11.285, 0.0], [0.0, 0.0, 9.501]], "fractional_positions": {"Zn": "0.0000 0.0000 0.9713; 0.1667 0.2500 0.9713; 0.0000 0.1667 0.2213; 0.1667 0.4167 0.2213; 0.0000 0.0000 0.4713; 0.1667 0.2500 0.4713; 0.0000 0.1667 0.7213; 0.1667 0.4167 0.7213; 0.0000 0.5000 0.9713; 0.1667 0.7500 0.9713; 0.0000 0.6667 0.2213; 0.1667 0.9167 0.2213; 0.0000 0.5000 0.4713; 0.1667 0.7500 0.4713; 0.0000 0.6667 0.7213; 0.1667 0.9167 0.7213; 0.3333 0.0000 0.9713; 0.5000 0.2500 0.9713; 0.3333 0.1667 0.2213; 0.5000 0.4167 0.2213; 0.3333 0.0000 0.4713; 0.5000 0.2500 0.4713; 0.3333 0.1667 0.7213; 0.5000 0.4167 0.7213; 0.3333 0.5000 0.9713; 0.5000 0.7500 0.9713; 0.3333 0.6667 0.2213; 0.5000 0.9167 0.2213; 0.3333 0.5000 0.4713; 0.5000 0.7500 0.4713; 0.3333 0.6667 0.7213; 0.5000 0.9167 0.7213; 0.6667 0.0000 0.9713; 0.8333 0.2500 0.9713; 0.6667 0.1667 0.2213; 0.8333 0.4167 0.2213; 0.6667 0.0000 0.4713; 0.8333 0.2500 0.4713; 0.6667 0.1667 0.7213; 0.8333 0.4167 0.7213; 0.6667 0.5000 0.9713; 0.8333 0.7500 0.9713; 0.6667 0.6667 0.2213; 0.8333 0.9167 0.2213; 0.6667 0.5000 0.4713; 0.8333 0.7500 0.4713; 0.6667 0.6667 0.7213; 0.8333 0.9167 0.7213", "O": "0.0000 0.0000 0.2212; 0.1667 0.2500 0.2212; 0.0000 0.1667 0.4712; 0.1666 0.4167 0.4712; 0.0000 0.0000 0.7212; 0.1667 0.2500 0.7212; 0.0000 0.1667 0.9712; 0.1666 0.4167 0.9712; 0.0000 0.5000 0.2212; 0.1667 0.7500 0.2212; 0.0000 0.6667 0.4712; 0.1666 0.9167 0.4712; 0.0000 0.5000 0.7212; 0.1667 0.7500 0.7212; 0.0000 0.6667 0.9712; 0.1666 0.9167 0.9712; 0.3334 0.0000 0.2212; 0.5000 0.2500 0.2212; 0.3333 0.1667 0.4712; 0.5000 0.4167 0.4712; 0.3334 0.0000 0.7212; 0.5000 0.2500 0.7212; 0.3333 0.1667 0.9712; 0.5000 0.4167 0.9712; 0.3334 0.5000 0.2212; 0.5000 0.7500 0.2212; 0.3333 0.6667 0.4712; 0.5000 0.9167 0.4712; 0.3334 0.5000 0.7212; 0.5000 0.7500 0.7212; 0.3333 0.6667 0.9712; 0.5000 0.9167 0.9712; 0.6667 0.0000 0.2212; 0.8334 0.2500 0.2212; 0.6666 0.1667 0.4712; 0.8333 0.4167 0.4712; 0.6667 0.0000 0.7212; 0.8334 0.2500 0.7212; 0.6666 0.1667 0.9712; 0.8333 0.4167 0.9712; 0.6667 0.5000 0.2212; 0.8334 0.7500 0.2212; 0.6666 0.6667 0.4712; 0.8333 0.9167 0.4712; 0.6667 0.5000 0.7212; 0.8334 0.7500 0.7212; 0.6666 0.6667 0.9712; 0.8333 0.9167 0.9712"}}, "run_times": ["one route's r²SCAN+rVV10 relaxations and elastic bands in our DFT code, with starts and steps from PET-MAD (96 atoms): 538 s on 4 vCPUs (AMD EPYC).", "a search for paths with PET-MAD, and its r²SCAN+rVV10 saddles in our DFT code (96 atoms): 1,932 s on 8 vCPUs (AMD EPYC).", "a search for paths with PET-MAD, and its r²SCAN+rVV10 saddles in our DFT code (96 atoms): 3,311 s on 16 vCPUs (AMD EPYC).", "r²SCAN+rVV10 single points in our DFT code, with a search for lower electronic states and Bader charges (96 atoms): 256 s on 8 vCPUs (AMD EPYC).", "the phases, bands and saddle relaxed again in r²SCAN, in our DFT code, with steps from PET-MAD (96 atoms): 548 s on 4 vCPUs (AMD EPYC).", "r²SCAN single points in our DFT code, with a search for lower electronic states (96 atoms): 67 s on 8 vCPUs (AMD EPYC).", "the phases, bands and saddle relaxed again in PBEsol, in our DFT code, with steps from PET-MAD (96 atoms): 418 s on 4 vCPUs (AMD EPYC).", "PBEsol single points in our DFT code, with a search for lower electronic states (96 atoms): 56 s on 8 vCPUs (AMD EPYC).", "the phases, bands and saddle relaxed again in LDA, in our DFT code, with steps from PET-MAD (96 atoms): 476 s on 4 vCPUs (AMD EPYC).", "LDA single points in our DFT code, with a search for lower electronic states (96 atoms): 46 s on 8 vCPUs (AMD EPYC).", "HSE06 single points in our DFT code, with a search for lower electronic states (96 atoms): 30 s on one H100.", "single point with r²SCAN, then the RPA, in our DFT code (4 atoms): 13 s on one H100.", "single point with r²SCAN, then the RPA, in our DFT code, 2 runs (4 atoms): 13 to 19 s each on one H200.", "r²SCAN+rVV10 single points in our DFT code, with a search for lower electronic states and Berry phases (96 atoms): 133 s on 8 vCPUs (AMD EPYC).", "r²SCAN single points in our DFT code, with a search for lower electronic states and Berry phases (96 atoms): 156 s on 8 vCPUs (AMD EPYC).", "PBEsol single points in our DFT code, with a search for lower electronic states and Berry phases (96 atoms): 104 s on 8 vCPUs (AMD EPYC).", "LDA single points in our DFT code, with a search for lower electronic states and Berry phases (96 atoms): 85 s on 8 vCPUs (AMD EPYC)."]}